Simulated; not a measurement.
{"material": "amorphous Al₆₀Zr₂₆Mg₁₄ oxide", "nominal_atomic_percent": {"Al": 23.44, "Mg": 5.47, "O": 60.94, "Zr": 10.16}, "how_its_cells_were_made": "The learned potential PET-MAD-S 1.6 cooled 6 melts of about 101 atoms (starting temperature 3500 to 4000 K) at 76 to 89 K/ps, with its pressure corrected to DFT's, to 45% of their starting temperature, and then to 300 K in a few ps. VASP, in r²SCAN+rVV10 without spin, then relaxed each glass's atoms and volume at 0 K. Springs kept the hot anions from pairing. So fast a quench leaves more disorder than a real glass has, and the composition may really crystallise or unmix.", "cell": "Number 5 of 6. One cell's values scatter about the glass's.", "atoms_in_the_cell": {"Al": 22, "Mg": 6, "O": 59, "Zr": 10}, "structure": {"method": "A learned potential's quench, last relaxed in r²SCAN+rVV10 by our DFT code.", "cubic_cell_side_angstrom": 10.527, "positions_angstrom": {"Al": [[9.95, 8.01, 1.83], [0.3, 2.9, 8.56], [4.07, 2.75, 7.49], [2.0, 6.27, 4.56], [5.57, 3.18, 2.19], [2.58, 8.71, 7.69], [10.39, 7.76, 6.52], [8.89, 10.33, 5.65], [2.94, 2.51, 1.77], [6.54, 4.72, 6.5], [1.73, 3.47, 5.75], [7.18, 4.46, 3.68], [5.35, 1.95, 9.99], [4.06, 7.22, 9.89], [6.38, 4.88, 9.3], [0.96, 5.26, 0.47], [4.3, 8.11, 2.75], [8.75, 6.41, 10.3], [4.72, 2.5, 4.87], [0.2, 1.22, 4.38], [9.72, 5.89, 4.02], [4.98, 10.05, 8.89]], "Mg": [[0.22, 3.71, 2.8], [9.44, 5.24, 7.19], [7.84, 2.33, 7.87], [3.53, 4.47, 10.46], [2.29, 0.63, 9.52], [5.97, 6.49, 1.36]], "O": [[10.31, 6.82, 0.54], [5.65, 8.34, 9.33], [3.93, 9.59, 3.65], [0.83, 8.92, 7.64], [2.1, 4.02, 1.41], [6.26, 5.83, 7.83], [0.53, 10.17, 10.11], [0.42, 6.43, 7.54], [2.45, 5.11, 5.82], [6.71, 5.54, 4.95], [7.04, 2.27, 1.58], [0.19, 10.24, 5.32], [0.78, 2.84, 4.47], [6.5, 10.17, 2.18], [8.92, 8.81, 6.71], [0.8, 5.49, 3.57], [1.48, 0.6, 3.32], [6.19, 7.88, 6.1], [2.44, 6.1, 10.21], [7.45, 9.66, 4.69], [8.88, 4.41, 3.55], [1.07, 7.66, 5.2], [8.81, 0.86, 7.08], [8.25, 9.51, 9.21], [3.06, 7.27, 3.66], [4.5, 2.86, 0.73], [10.03, 4.44, 1.15], [0.88, 8.81, 2.44], [5.37, 3.36, 6.39], [6.19, 4.81, 2.26], [5.94, 7.57, 3.19], [2.28, 1.2, 0.86], [3.4, 3.98, 8.5], [5.51, 0.9, 4.86], [3.29, 7.15, 8.13], [9.14, 9.56, 1.41], [8.95, 1.14, 4.29], [9.26, 2.42, 9.33], [0.99, 1.35, 8.27], [3.16, 2.4, 5.96], [0.79, 4.36, 9.45], [0.57, 3.78, 7.05], [5.1, 5.66, 10.23], [7.57, 7.41, 0.66], [6.35, 3.09, 9.12], [9.02, 7.27, 3.14], [6.35, 2.93, 3.93], [3.29, 9.54, 9.06], [4.37, 7.78, 1.05], [8.04, 3.97, 6.95], [7.86, 4.88, 10.3], [8.59, 6.76, 8.58], [3.18, 9.32, 6.14], [5.8, 10.09, 7.35], [4.19, 1.44, 8.7], [9.97, 1.9, 1.79], [9.2, 6.49, 5.6], [5.93, 0.33, 10.16], [4.03, 2.71, 3.17]], "Zr": [[5.11, 9.58, 5.56], [2.03, 5.49, 8.07], [0.51, 0.19, 1.48], [7.12, 0.92, 3.47], [7.4, 7.55, 4.5], [8.72, 3.11, 0.62], [1.95, 9.26, 4.22], [7.27, 9.4, 0.5], [10.04, 10.28, 8.37], [7.16, 8.0, 7.94]]}}, "density": {"method": "The volume that VASP's r²SCAN+rVV10 gave after the learned potential's quench.", "known_error": "It was 4% from the measured density (root mean square) in 45 oxide glasses and dense films.", "g_per_cm3": 3.69}, "thermal_conductivity": {"method": "Calculated by the harmonic theory of Allen and Feldman, in r²SCAN+rVV10 without spin, by our plane-wave PAW DFT code. That relaxed the cell's atoms again at its volume, to 0.003 eV/Å, and found its force constants by perturbation theory, at 500 eV and Γ. They were interpolated to 4×4×4 wavevectors, with the long-ranged forces of the Born charges. A mode's diffusivity sums its couplings to the others by the heat flux, and we gave that sum's delta function a Gaussian's standard deviation of 1.4 meV, which is four spacings of the lower half of the modes. The modes have Bose–Einstein statistics, and the structure is frozen at every temperature. Anharmonicity, the long free paths of sound waves, any electrons' heat and a film's interfaces are left out.", "known_error": "It usually reads low, and it failed its check on films. For about 55 bulk oxide glasses at room temperature, it gave a median 0.8 of the measured value, and 0.65 to 1.1 for eight in ten. About a quarter of those were measured as diffusivities, which we multiplied by our own heat capacities. For 19 oxide and nitride films the median was 0.8 too, but that range was 0.5 to 1.6, and it predicted the changes between one laboratory's films no better than assuming none. In–Zn and In–Ga–Zn oxides read 0.45 to 0.75, and no oxide of Hf or Zr could be checked. Other temperatures are nearly unchecked, and the cold values can be much lower still, as Si₃N₄'s was at 100 K.", "at_300_k_w_per_m_k": 1.14, "along_x_y_and_z_at_300_k_w_per_m_k": [1.1, 1.13, 1.19], "by_temperature_w_per_m_k": {"100 K": 0.493, "150 K": 0.736, "200 K": 0.914, "250 K": 1.04, "300 K": 1.14, "400 K": 1.26, "500 K": 1.33, "600 K": 1.37}}, "dielectric_response": {"method": "Perturbation theory in r²SCAN+rVV10 by our DFT code, on a shifted 2×2×2 mesh, with the ions' part from the harmonic modes at Γ. One soft mode can dominate that part in a cell.", "known_error": "These weren't themselves checked against measurements. In 356 oxide cells both constants were a median 2% above those of a method in VASP, whose static constant erred by about 25% against measured oxides. That one was 1.6 to 1.8 times too high for five of nine films with much La or Zr, and only 0.4 to 0.6 of the four highest measured constants, those of Nb₂O₅, SrTa₂O₆, LaLuO₃ and a bismuth borate.", "electronic_dielectric_constant": 3.25, "static_dielectric_constant": 11.6, "mean_born_charges_e": {"Al": 2.78, "Mg": 2.03, "O": -2.03, "Zr": 4.67}}, "run_times": ["r²SCAN+rVV10 relaxation, perturbation theory with a field and Allen–Feldman sums in our DFT code (97 atoms): 361 s on 16 vCPUs (AMD EPYC)."]}